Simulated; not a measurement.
{"formula": "Sc6HfAl", "space_group": "P4/mmm", "property": "relaxed structure and formation energy", "method": {"name": "r²SCAN", "program": "dft", "known_error": "On alloys and other crystals with few anions or none in our tests, it missed measured formation enthalpies by 0.05 eV per atom and volumes by 1.5% on average. Its competing phases and elements may have used any of our builds. Put on one zero, their energies agreed within 0.13 meV per atom in nine of ten, but about one magnetic run in fifty ended in another state."}, "notes": ["A learned potential took the relaxation's first steps, and DFT finished it. No distortion of lower symmetry was looked for, except any that an order of spins or orbitals brings, so the crystal may be unstable against one.", "The values with spin–orbit coupling rest on a further run, with no atom moved and the spins started along c. All the others leave it out.", "The hull is built from a list of measured and predicted phases of these elements, in the same method. Most of those were relaxed by a learned potential and then loosely by DFT, which in a few left the potential's cell as it was.", "In our tests the cohesive energies of 22 transition metals missed by 0.4 eV per atom on average, and a compound carries its elements' errors in proportion.", "The states at the Fermi level are averaged over about 0.1 eV.", "A label such as Sc1 counts that element's sites, in the structure's order.", "The formation energy is relative to hcp Sc (ferromagnetic in r²SCAN, unlike the real metal; the moments lower that metal by about 40 meV per Sc atom), hcp Hf and fcc Al.", "Our list of phases has no other structure of this formula, so none was compared."], "caution": "Some of these results are doubtful; see the notes after them.", "structure": {"cell": {"a": 6.374, "c": 4.555}, "sites": [["Sc", "2e", 0, 0.5, 0.5], ["Sc", "4j", 0.247, 0.247, 0], ["Hf", "1b", 0, 0, 0.5], ["Al", "1d", 0.5, 0.5, 0.5]], "relaxed_in": "r²SCAN", "before_relaxation": {"source": "a calculated one from the Alexandria database", "space_group": "P4/mmm", "cell": {"a": 6.353, "c": 4.531}, "sites": [["Sc", "2e", 0, 0.5, 0.5], ["Sc", "4j", 0.2464, 0.2464, 0], ["Hf", "1b", 0, 0, 0.5], ["Al", "1d", 0.5, 0.5, 0.5]]}}, "values": {"formation_energy_eV_per_atom": -0.036, "energy_above_hull_meV_per_atom": 112, "cohesive_energy_eV_per_atom": 4.3, "band_gap_eV": 0.0, "states_at_fermi_level_per_eV_per_atom": 1.01, "unenhanced_sommerfeld_coefficient_mJ_per_K2_per_mol_of_atoms": 2.39, "density_g_per_cm3": 4.26, "volume_Å3_per_atom": 23.13, "magnetic_order": "antiferromagnetic", "kind_of_order_is_decided_in_this_method": false, "net_moment_μB_per_formula_unit": 0.0, "formation_energy_with_spin_orbit_eV_per_atom": -0.04, "band_gap_with_spin_orbit_eV": 0.0, "states_at_fermi_level_with_spin_orbit_per_eV_per_atom": 1.04, "dimensions_of_bonding": 3, "is_polar": false, "nearest_neighbours_Å": {"Sc–Sc": 3.15, "Sc–Al": 3.19, "Sc–Hf": 3.19}, "neighbours": {"Sc1": "2 Hf at 3.19 Å, 2 Al at 3.19 Å and 8 Sc at 3.20 Å [cuboctahedron]", "Sc2": "8 Sc (2 at 3.15, 4 at 3.20 and 2 at 3.22 Å), 2 Hf at 3.19 Å and 2 Al at 3.22 Å [cuboctahedron]", "Hf": "12 Sc at 3.19 Å [cuboctahedron]", "Al": "12 Sc (4 at 3.19 and 8 at 3.22 Å) [cuboctahedron]"}, "lowest_mixture_of_other_formulas": [{"formula": "Sc3Al", "space_group": "P6_3/mmc", "share_of_atoms": 0.5, "formation_energy_eV_per_atom": -0.295, "structure_is_from": "the Materials Project"}, {"formula": "Sc", "share_of_atoms": 0.35}, {"formula": "ScHf5", "space_group": "P-62m", "share_of_atoms": 0.15, "formation_energy_eV_per_atom": -0.006, "structure_is_from": "the Materials Project"}], "energy_above_that_mixture_meV_per_atom": 112}, "notes_on_the_results": {"notes": ["The magnetic order is undecided, since the lowest states are too close to rank with confidence. DFT often gives a metal weak moments that the real one lacks, so this one's may not be real.", "In its magnetic order, a distortion strains the crystal by up to 0.3%, which is averaged out in the structure that is given."]}, "run_times": {"relaxation_and_ground_state": ["The learned potential PET-MAD, first guess at the structure, which DFT may not use (8 atoms): 20 s on 4 vCPUs (AMD EPYC).", "r²SCAN single point, 15 runs: from 7 s (8 atoms, 48 k-points, spin-polarised) to 2.0 min (16 atoms, 108 k-points, spin-polarised, light settings) on 4 vCPUs, summing to 13 min.", "r²SCAN single point, 17 runs (16 atoms, spin-polarised): from 8 s (5×5×5 k-mesh, light settings) to 98 s (256 k-points) on 16 vCPUs, summing to 8.5 min.", "r²SCAN relaxation, 2 runs (spin-polarised): 14 s (8 atoms, 192 k-points, 5 steps) and 56 s (16 atoms, 256 k-points, 4 steps) on 16 vCPUs (AMD EPYC).", "r²SCAN single point with band energies (16 atoms, 256 k-points, bands at 133 k-points, spin-polarised): 87 s on 16 vCPUs (Intel Xeon).", "r²SCAN single point with density of states (16 atoms, 64 k-points, 512-point k-mesh for the density of states, spin-polarised): 91 s on 16 vCPUs (Intel Xeon).", "r²SCAN+SOC single point with density of states (16 atoms, 64 k-points, 512-point k-mesh for the density of states): 5.0 min on 16 vCPUs (Intel Xeon).", "Together these used 5.6 vCPU-hours."]}}